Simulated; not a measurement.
{"formula": "YMg2Pt3", "space_group": "P4/mmm", "property": "plasma frequency and Fermi velocity", "method": {"name": "r²SCAN", "program": "The DFT code and BoltzTraP2 26.3.1", "known_error": "In our tests on 28 metals, its plasma frequencies missed the measured ones by 13% in the median and were mostly too high, most of all in the magnets Fe and FeSn, at 1.7 and 2.6 times the measured."}, "notes": ["BoltzTraP2 interpolated the bands from 440 irreducible k-points. The sums over the Fermi surface are at 300 K, without spin–orbit coupling. The plasma frequency is Drude's, unscreened. All electrons are taken to have one mean free path λ, which isn't calculated. Correlations that make electrons heavier are left out."], "values": {"plasma_frequency_eV": 6.02, "rms_fermi_velocity_1e5_m_per_s": 9.31, "resistivity_times_mean_free_path_1e-16_ohm_m2": 13.3, "lowest_plasma_frequency_eV": 4.99, "highest_plasma_frequency_eV": 6.47, "resistivity_times_mean_free_path_along_best_axis_1e-16_ohm_m2": 12.0, "resistivity_times_mean_free_path_along_worst_axis_1e-16_ohm_m2": 17.0}, "structure": {"cell": {"a": 3.393, "c": 9.152}, "sites": [["Y", "1a", 0, 0, 0], ["Mg", "2g", 0, 0, 0.3457], ["Pt", "1d", 0.5, 0.5, 0.5], ["Pt", "2h", 0.5, 0.5, 0.1855]], "relaxed_in": "r²SCAN", "starting_structure": "a calculated one from the Alexandria database"}, "ground_state": {"method": "r²SCAN", "program": "dft", "energy_above_hull_meV_per_atom": 69, "magnetic_order": "none"}, "notes_on_the_results": {"notes": ["The plasma frequency is 6.47 eV in the ab plane and 4.99 along c, with a root mean square of 6.02. On their own k-mesh, these sums have 0.28 states per eV and atom at the Fermi level.", "The resistivity times λ is 12.0 × 10⁻¹⁶ Ω m² in the ab plane and 17.0 along c, with a harmonic mean of 13.3."]}, "run_times": {"this_property": ["r²SCAN single point with band energies, 4 runs (6 atoms, 384 k-points): from 10 s (bands at 192 k-points) to 22 s (bands at 320 k-points) on 4 vCPUs (AMD EPYC), summing to 67 s.", "r²SCAN single point with band energies (6 atoms, 384 k-points, bands at 440 k-points): 7 s on 16 vCPUs (AMD EPYC).", "BoltzTraP2, band interpolation and Boltzmann transport, 3 runs (6 atoms): from 7 s (4 bands, 84 irreducible k-points) to 11 s (4 bands, 440 irreducible k-points) on 4 vCPUs (AMD EPYC), summing to 29 s.", "Together these used 8.3 vCPU-minutes."]}}